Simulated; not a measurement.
{"formula": "Nb2Cr3Ir", "space_group": "P6_3/mmc", "property": "magnetic ground state among collinear orders", "method": {"name": "r²SCAN", "program": "dft", "known_error": "On metals of V to Ni other than oxides and halides in our tests, it told rightly whether a magnet has a net moment or is an antiferromagnet in 82 of 96, made strong magnets' net moments 14% too large on average, and gave moments to 13 of 22 that have no magnetic order. Its competing phases and elements may have used any of our builds. Put on one zero, their energies agreed within 0.13 meV per atom in nine of ten, but about one magnetic run in fifty ended in another state."}, "notes": ["The moments are spins alone, and a site's is that within a sphere whose radius is about 0.4 of its atom's shortest bond.", "The values with spin–orbit coupling rest on a further run, with no atom moved and the spins started along c. All the others leave it out.", "r²SCAN puts the magnetic metals Cr, Fe and Co too low in energy beside many of their compounds, so one that has been made can seem unstable, most of all where that element is among its competing phases.", "Plain r²SCAN's moments in the antiferromagnetic metals that we tested were about right where the measured ones are large, but 1 to 2 μB too high where those are about 2 μB or less. Plain r²SCAN also gives moments, small or large, to many metals that have no magnetic order."], "caution": "Some of these results are doubtful; see the notes after them.", "structure": {"cell": {"a": 4.94, "c": 8.312}, "sites": [["Nb", "4f", "1/3", "2/3", 0.0675], ["Cr", "6h", 0.8253, 0.6506, 0.25], ["Ir", "2a", 0, 0, 0]], "relaxed_in": "r²SCAN", "starting_structure": "a calculated one from the Alexandria database"}, "values": {"magnetic_order": "antiferromagnetic", "kind_of_order_is_decided_in_this_method": true, "net_moment_μB_per_formula_unit": 0.0, "site_moments_μB": {"Nb": [0.03, -0.03], "Cr": [1.69, -1.69, 1.66, -1.66]}, "with_spin_orbit": {"sizes_of_spin_moments_μB": {"Cr": 1.66}}, "without_it_on_the_same_k_points": {"sizes_of_spin_moments_μB": {"Cr": 1.68}}, "list_of_orders": [{"order": "the ground state's order (spins opposed in 2/3 of the Cr–Cr pairs at 2.35 Å, 2/3 at 2.59 Å, 2/3 at 4.28 Å and 1/3 at 4.42 Å)", "energy_meV_per_magnetic_atom": -57}, {"order": "spins opposed in 2/3 of the Cr–Cr pairs at 2.35 Å, 2/3 at 2.59 Å, 2/3 at 4.28 Å and 2/3 at 4.42 Å", "energy_meV_per_magnetic_atom": -49}, {"order": "spins opposed in 2/3 of the Cr–Cr pairs at 2.35 Å, 2/3 at 2.59 Å, 1/3 at 4.28 Å and 1/3 at 4.42 Å", "energy_meV_per_magnetic_atom": -48}, {"order": "spins opposed in 2/3 of the Cr–Cr pairs at 2.35 Å, none at 2.59 Å, 2/3 at 4.28 Å and none at 4.42 Å", "energy_meV_per_magnetic_atom": -47}, {"order": "no moments", "energy_meV_per_magnetic_atom": 0}]}, "ground_state": {"method": "r²SCAN", "program": "dft", "energy_above_hull_meV_per_atom": 155}, "notes_on_the_results": {"notes": ["By their coarse meshes of k-points, the list's energies can be several meV off.", "Spins are opposed in 2/3 of the Cr–Cr pairs at 2.35 Å and in 2/3 at 2.59 Å.", "This is the lowest state found from 32 collinear starts. The list's distances and energies, per Cr, are from rougher runs with fewer k-points, on one structure close to the final one. With the two compared states relaxed and with the full k-points, this state lies 46 meV per Cr below the state without moments. The list leaves out further states, from −42 up.", "By our own fit to the orders' energies, the couplings compete. So a non-collinear order, which this search leaves out, may be lower.", "In its magnetic order, a distortion strains the crystal by up to 2.2% and shifts atoms by up to 0.05 Å, which is averaged out in the structure that is given."]}}